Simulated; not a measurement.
{"formula": "Ca3LaP2N", "space_group": "Immm", "property": "refractive index and optical absorption", "method": {"name": "r²SCAN by independent particles, moved to HSE06's gap, without excitons, local fields, phonons or spin–orbit coupling", "program": "dft", "known_error": "In our tests on 54 crystals with direct gaps over 1.2 eV, it missed the refractive index measured below the gap by 3% on average, while Abbe numbers were about a quarter too high, and absorption near the edge was often only half the measured."}, "notes": ["r²SCAN misplaces the f levels of La, so the transitions from or to them are unreliable.", "The onsets share the error of HSE06's gap. In our tests on 150 semiconductors to which it gave 1 to 4 eV, HSE06 missed the measured gap by 0.3 eV on average, and was up to about 1 eV too narrow in ionic ones.", "Coordinates of k are in the reciprocal axes of the conventional cell."], "caution": "Some of these results are doubtful; see the notes after them.", "structure": {"cell": {"a": 4.659, "b": 4.799, "c": 14.994}, "sites": [["Ca", "2a", 0, 0, 0], ["Ca", "4j", 0.5, 0, 0.1734], ["La", "2c", 0.5, 0.5, 0], ["P", "4j", 0.5, 0, 0.3631], ["N", "2b", 0, 0.5, 0.5]], "relaxed_in": "r²SCAN", "starting_structure": "a calculated one from the Alexandria database"}, "values": {"refractive_index_at_long_wavelengths": 2.7, "electronic_permittivity": 7.31, "refractive_index_at_589_nm": 3.12, "refractive_index_at_589_nm_by_polarisation": {"along a": 3.36, "along b": 3.09, "along c": 2.91}, "birefringence_at_long_wavelengths": 0.19, "birefringence_at_589_nm": 0.448, "abbe_number": null, "onset_of_direct_absorption_at_1_per_μm_eV": 2.18, "onset_above_band_gap_eV": 0.75, "onset_of_direct_absorption_at_10_per_μm_eV": 2.62, "direct_absorption_at_589_nm_per_μm": 0.89, "efficiency_of_an_ideal_solar_cell_0.5_μm_thick_by_direct_absorption_percent": 16.2}, "ground_state": {"method": "r²SCAN", "program": "dft", "energy_above_hull_meV_per_atom": 60, "magnetic_order": "none"}, "notes_on_the_results": {"notes": ["Every transition is moved up by 0.57 eV, which makes the least direct gap 1.50 eV, as in HSE06. The band gap in HSE06 is 1.43 eV, and without phonons nothing is absorbed between the two.", "The transition across r²SCAN's least direct gap, at the zone-boundary point k = (0, 0, 1), is weak: its Kane energy 2|p|²/m is 0.01 eV, as a mean over polarisations (0.00 along a, 0.03 along b and 0.00 along c). The first transition at that point whose mean Kane energy is 1 eV or more lies 0.71 eV higher.", "Direct absorption that is under 1 per μm, but can still matter in a thick piece, begins at the least direct gap of 1.50 eV.", "Some polarisation reaches 1 per μm at 1.82 eV, and at 2.36 eV all of them do, a spread of 0.55 eV. By axis, it is first reached at 1.82 eV along a, 2.19 eV along b and 2.36 eV along c. In between, the strongest absorption falls back to 1.7 per μm, at 2.16 eV.", "Up to 8 eV, the mean ε₂, smoothed by 0.1 eV, has a peak of 11 at 4.3 eV.", "Light of 589 nm lies above the direct gap, so the index there is the real part of a complex one, which we haven't tested and which can change fast with the wavelength. The mean index rises by 0.3140 from 656 to 486 nm, for an Abbe number of 6.8, which doesn't count, since the crystal absorbs at or near those wavelengths.", "Sunlight (AM1.5G) offers 31.8 mA/cm² above the band gap of 1.43 eV, of which a film 500 nm thick on a mirror, with no reflection at its front, absorbs 15.9 by direct transitions. With only the radiative loss of a perfect absorber with that gap, a film's efficiency would be 16.2%.", "The remaining notes are on the crystal's structure and ground state.", "At its size, the gap in r²SCAN is typically 20 to 40% too narrow, by our tests, and can be under half the real one."]}, "run_times": {"this_property": ["HSE06 single point with band energies (7 atoms, 128 k-points, bands at 2 k-points): 17 s on 16 vCPUs (AMD EPYC).", "r²SCAN single point with independent-particle optics (7 atoms, 240 k-points, 120-point k-mesh for the optics, 87 bands, k·p interpolation between the k-points): 51 s on 4 vCPUs (AMD EPYC).", "r²SCAN single point with independent-particle optics (7 atoms, 240 k-points, 1 k-point for the optics, 38 empty bands): 17 s on 4 vCPUs (AMD EPYC).", "Together these used 9.1 vCPU-minutes."]}}